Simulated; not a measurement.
{"formula": "Zn2CoTeO6", "space_group": "C2/c", "property": "infrared spectrum", "method": {"name": "r²SCAN+U (U = 2.3 eV on Co), from the harmonic vibrations at Γ and the Born charges, with those charges from Berry phases, and with the electronic permittivity in PBEsol+U (U = 3.32 eV on Co)", "program": "dft", "known_error": "In our tests of r²SCAN on 200 measured infrared and Raman lines of 41 crystals, half of the frequencies were within 1.6% and nine in ten within 7%, soft ones worst, but no intensity was compared with a measurement; none of those tests was on a magnet."}, "notes": ["By symmetry, the optical modes are 14Ag + 16Bg, seen in Raman spectra alone; and 13Au + 14Bu, seen in infrared spectra alone.", "Only a few kinds of bond are examined in naming a mode's motion, so it may also stretch others.", "The lines are at their harmonic, transverse frequencies. Stability away from Γ wasn't calculated. Intensities are areas, averaged over directions and for a mole of the formula as it's written. A relative one has the largest as 100, and is null where symmetry forbids the line. Brackets give the direction of the field that is absorbed. Only the main shares of the kinetic energy are given.", "The values leave out spin–orbit coupling.", "The remaining notes are on the crystal's structure and ground state.", "In our tests on oxides, the gap in r²SCAN with a U missed measured ones by 0.5 eV on average, and was about as often too wide as too narrow.", "r²SCAN+U can choose the wrong magnetic order, or give one to a crystal that really has none."], "caution": "Some of these results are doubtful; see the notes after them.", "structure": {"cell": {"a": 9.621, "b": 9.029, "c": 5.34, "beta": 97.7}, "sites": [["Zn", "8f", 0.1852, 0.0965, 0.301], ["Co", "4e", 0, 0.413, 0.25], ["Te", "4e", 0, 0.7626, 0.25], ["O", "8f", 0.1041, 0.251, 0.0804], ["O", "8f", 0.1093, 0.4014, 0.6266], ["O", "8f", 0.1265, 0.0939, 0.6408]], "relaxed_in": "r²SCAN+U (U = 2.3 eV on Co)", "starting_structure": "a calculated one from the Alexandria database"}, "values": {"infrared_active_lines": 27, "strongest_line_cm-1": 447, "its_intensity_km_per_mol": 1018, "total_intensity_km_per_mol": 5627, "highest_polar_longitudinal_frequency_cm-1": 756, "lines": [{"frequency_cm-1": 86, "symmetry": "Bg", "relative_intensity": null, "raman_active": true, "kinetic_energy": "Zn 55%, Te 26%"}, {"frequency_cm-1": 101, "symmetry": "Bu (⊥ b)", "relative_intensity": 6, "raman_active": false, "kinetic_energy": "Co 31%, Zn 31%, O 24%"}, {"frequency_cm-1": 118, "symmetry": "Bg", "relative_intensity": null, "raman_active": true, "kinetic_energy": "Co 45%, Te 22%, Zn 18%"}, {"frequency_cm-1": 122, "symmetry": "Ag", "relative_intensity": null, "raman_active": true, "kinetic_energy": "Zn 86%"}, {"frequency_cm-1": 130, "symmetry": "Bu (⊥ b)", "relative_intensity": 4, "raman_active": false, "kinetic_energy": "Zn 48%, O 26%, Co 20%"}, {"frequency_cm-1": 135, "symmetry": "Bg", "relative_intensity": null, "raman_active": true, "kinetic_energy": "Zn 40%, Co 25%, Te 23%"}, {"frequency_cm-1": 135, "symmetry": "Ag", "relative_intensity": null, "raman_active": true, "kinetic_energy": "Zn 58%, Te 34%"}, {"frequency_cm-1": 149, "symmetry": "Bg", "relative_intensity": null, "raman_active": true, "kinetic_energy": "O 55%, Te 28%, Zn 16%"}, {"frequency_cm-1": 155, "symmetry": "Au (∥ b)", "relative_intensity": 2, "raman_active": false, "kinetic_energy": "Zn 81%"}, {"frequency_cm-1": 157, "symmetry": "Ag", "relative_intensity": null, "raman_active": true, "kinetic_energy": "Zn 65%, Co 19%"}, {"frequency_cm-1": 162, "symmetry": "Bu (⊥ b)", "relative_intensity": 19, "raman_active": false, "kinetic_energy": "Zn 43%, O 35%, Co 22%"}, {"frequency_cm-1": 167, "symmetry": "Bg", "relative_intensity": null, "raman_active": true, "kinetic_energy": "Zn 60%, Co 29%"}, {"frequency_cm-1": 189, "symmetry": "Au (∥ b)", "relative_intensity": 0, "raman_active": false, "kinetic_energy": "Zn 74%, O 21%"}, {"frequency_cm-1": 195, "symmetry": "Bu (⊥ b)", "relative_intensity": 0, "raman_active": false, "kinetic_energy": "Zn 45%, Co 40%"}, {"frequency_cm-1": 222, "symmetry": "Au (∥ b)", "relative_intensity": 3, "raman_active": false, "kinetic_energy": "Zn 70%"}, {"frequency_cm-1": 225, "symmetry": "Ag", "relative_intensity": null, "raman_active": true, "kinetic_energy": "Co 36%, Zn 26%, O 19%"}, {"frequency_cm-1": 229, "symmetry": "Bg", "relative_intensity": null, "raman_active": true, "kinetic_energy": "Zn 55%, Co 36%"}, {"frequency_cm-1": 237, "symmetry": "Ag", "relative_intensity": null, "raman_active": true, "kinetic_energy": "O 62%, Zn 17%, Te 15%"}, {"frequency_cm-1": 246, "symmetry": "Au (∥ b)", "relative_intensity": 4, "raman_active": false, "kinetic_energy": "O 77%"}, {"frequency_cm-1": 249, "symmetry": "Bu (⊥ b)", "relative_intensity": 5, "raman_active": false, "kinetic_energy": "O 74%"}, {"frequency_cm-1": 259, "symmetry": "Au (∥ b)", "relative_intensity": 20, "raman_active": false, "kinetic_energy": "Co 44%, O 34%"}, {"frequency_cm-1": 271, "symmetry": "Ag", "relative_intensity": null, "raman_active": true, "kinetic_energy": "Co 34%, O 29%, Zn 28%"}, {"frequency_cm-1": 271, "symmetry": "Bg", "relative_intensity": null, "raman_active": true, "kinetic_energy": "O 76%"}, {"frequency_cm-1": 281, "symmetry": "Bu (⊥ b)", "relative_intensity": 13, "raman_active": false, "kinetic_energy": "Co 36%, Te 36%, Zn 18%"}, {"frequency_cm-1": 295, "symmetry": "Bg", "relative_intensity": null, "raman_active": true, "kinetic_energy": "O 32%, Co 31%, Te 22%"}, {"frequency_cm-1": 320, "symmetry": "Bu (⊥ b)", "relative_intensity": 0, "raman_active": false, "kinetic_energy": "O 67%, Zn 15%"}, {"frequency_cm-1": 321, "symmetry": "Au (∥ b)", "relative_intensity": 0, "raman_active": false, "kinetic_energy": "O 66%"}, {"frequency_cm-1": 340, "symmetry": "Bu (⊥ b)", "relative_intensity": 16, "raman_active": false, "kinetic_energy": "O 64%"}, {"frequency_cm-1": 341, "symmetry": "Bg", "relative_intensity": null, "raman_active": true, "kinetic_energy": "O 58%, Te 18%"}, {"frequency_cm-1": 344, "symmetry": "Ag", "relative_intensity": null, "raman_active": true, "kinetic_energy": "O 95%"}, {"frequency_cm-1": 365, "symmetry": "Bg", "relative_intensity": null, "raman_active": true, "kinetic_energy": "O 79%"}, {"frequency_cm-1": 408, "symmetry": "Au (∥ b)", "relative_intensity": 18, "raman_active": false, "kinetic_energy": "O 96%"}, {"frequency_cm-1": 413, "symmetry": "Ag", "relative_intensity": null, "raman_active": true, "kinetic_energy": "O 93%"}, {"frequency_cm-1": 430, "symmetry": "Bu (⊥ b)", "relative_intensity": 54, "raman_active": false, "kinetic_energy": "O 90%"}, {"frequency_cm-1": 434, "symmetry": "Au (∥ b)", "relative_intensity": 86, "raman_active": false, "kinetic_energy": "O 83%"}, {"frequency_cm-1": 439, "symmetry": "Ag", "relative_intensity": null, "raman_active": true, "kinetic_energy": "O 92%"}, {"frequency_cm-1": 447, "symmetry": "Bu (⊥ b)", "relative_intensity": 100, "raman_active": false, "kinetic_energy": "O 76%, Te 17%", "motion": "stretches Zn–O"}, {"frequency_cm-1": 455, "symmetry": "Bg", "relative_intensity": null, "raman_active": true, "kinetic_energy": "O 94%"}, {"frequency_cm-1": 492, "symmetry": "Bg", "relative_intensity": null, "raman_active": true, "kinetic_energy": "O 84%"}, {"frequency_cm-1": 500, "symmetry": "Au (∥ b)", "relative_intensity": 11, "raman_active": false, "kinetic_energy": "O 97%"}, {"frequency_cm-1": 516, "symmetry": "Bu (⊥ b)", "relative_intensity": 7, "raman_active": false, "kinetic_energy": "O 94%", "motion": "stretches Zn–O"}, {"frequency_cm-1": 522, "symmetry": "Ag", "relative_intensity": null, "raman_active": true, "kinetic_energy": "O 94%", "motion": "stretches Zn–O"}, {"frequency_cm-1": 526, "symmetry": "Bg", "relative_intensity": null, "raman_active": true, "kinetic_energy": "O 95%", "motion": "stretches Zn–O"}, {"frequency_cm-1": 541, "symmetry": "Au (∥ b)", "relative_intensity": 17, "raman_active": false, "kinetic_energy": "O 96%", "motion": "stretches Zn–O"}, {"frequency_cm-1": 554, "symmetry": "Ag", "relative_intensity": null, "raman_active": true, "kinetic_energy": "O 87%"}, {"frequency_cm-1": 583, "symmetry": "Bu (⊥ b)", "relative_intensity": 74, "raman_active": false, "kinetic_energy": "O 91%", "motion": "stretches Te–O"}, {"frequency_cm-1": 592, "symmetry": "Bg", "relative_intensity": null, "raman_active": true, "kinetic_energy": "O 95%", "motion": "stretches Zn–O and Te–O"}, {"frequency_cm-1": 607, "symmetry": "Ag", "relative_intensity": null, "raman_active": true, "kinetic_energy": "O 97%", "motion": "stretches Zn–O and Te–O"}, {"frequency_cm-1": 636, "symmetry": "Au (∥ b)", "relative_intensity": 8, "raman_active": false, "kinetic_energy": "O 98%", "motion": "stretches Te–O and Zn–O"}, {"frequency_cm-1": 641, "symmetry": "Bg", "relative_intensity": null, "raman_active": true, "kinetic_energy": "O 93%", "motion": "stretches Te–O"}, {"frequency_cm-1": 656, "symmetry": "Ag", "relative_intensity": null, "raman_active": true, "kinetic_energy": "O 96%", "motion": "stretches Te–O and Zn–O"}, {"frequency_cm-1": 675, "symmetry": "Au (∥ b)", "relative_intensity": 19, "raman_active": false, "kinetic_energy": "O 96%", "motion": "stretches Te–O and Zn–O"}, {"frequency_cm-1": 677, "symmetry": "Bu (⊥ b)", "relative_intensity": 33, "raman_active": false, "kinetic_energy": "O 95%", "motion": "stretches Te–O and Zn–O"}, {"frequency_cm-1": 708, "symmetry": "Bg", "relative_intensity": null, "raman_active": true, "kinetic_energy": "O 92%", "motion": "stretches Te–O and Zn–O"}, {"frequency_cm-1": 718, "symmetry": "Au (∥ b)", "relative_intensity": 7, "raman_active": false, "kinetic_energy": "O 98%", "motion": "stretches Te–O and Zn–O"}, {"frequency_cm-1": 721, "symmetry": "Bu (⊥ b)", "relative_intensity": 26, "raman_active": false, "kinetic_energy": "O 95%", "motion": "stretches Te–O and Zn–O"}, {"frequency_cm-1": 726, "symmetry": "Ag", "relative_intensity": null, "raman_active": true, "kinetic_energy": "O 99%", "motion": "stretches Te–O and Zn–O"}]}, "ground_state": {"method": "r²SCAN+U", "program": "dft", "energy_above_hull_meV_per_atom": 0, "magnetic_order": "antiferromagnetic", "kind_of_order_is_decided_in_this_method": false}, "notes_on_the_results": {"notes": ["HSE06 gave no electronic permittivity. The response to a field didn't converge with the k-points of our usual mesh, and no finer one was run. So PBEsol stood in for HSE06, with a U of 3.32 eV on Co. In our tests PBEsol+U's value was 8 to 34% above HSE06's in seven magnets, and 81% in one with a narrow gap, so it doesn't compare well with another crystal's in HSE06.", "The second strongest line, at 434 cm⁻¹, is 86% as strong as the strongest, so a small error could make them change places.", "The Born charges, as means over directions and each element's atoms, are 2.27 for Zn, 2.09 for Co, 4.96 for Te and −1.93 for O. A line's dipole needn't follow from the mean Born charges, since their principal values run from 1.52 to 2.49 for Co and from −2.75 to −1.22 for O.", "The remaining notes are on the crystal's structure and ground state.", "The magnetic order is undecided, since the lowest states are too close to rank with confidence."]}, "run_times": {"this_property": ["r²SCAN+U finite-difference Γ-point phonons with their ground state (40 atoms, 45 k-points, spin-polarised): 30 min on 16 vCPUs (AMD EPYC).", "r²SCAN+U single point with Berry-phase polarisation, 13 runs (40 atoms, 72 k-points, spin-polarised): 64 s to 12 min each on 4 vCPUs, summing to 79 min.", "r²SCAN+U single point with Berry-phase polarisation, 18 runs (40 atoms, 72 k-points, spin-polarised): 95 s to 4.7 min each on 16 vCPUs, summing to 41 min.", "HSE06 single point (40 atoms, 12 k-points, spin-polarised): 16 min on 16 vCPUs (AMD EPYC).", "HSE06 DFPT permittivity and Born charges with their ground state (40 atoms, 12 k-points, spin-polarised): 87 min on 32 vCPUs (AMD EPYC).", "PBEsol+U single point, 3 runs (40 atoms, spin-polarised): from 9 s (24 k-points) to 24 s (90 k-points) on 16 vCPUs (AMD EPYC), summing to 50 s.", "PBEsol+U search for the lowest filling of the orbitals (40 atoms, 6 k-points, spin-polarised, light settings): 3.5 min on 4 vCPUs (AMD EPYC).", "PBEsol+U single point with band energies (40 atoms, 90 k-points, bands at 46 k-points, spin-polarised): 36 s on 16 vCPUs (AMD EPYC).", "PBEsol+U single point with band energies (40 atoms, 90 k-points, bands at 15 k-points, spin-polarised): 4 s on one H100 GPU.", "PBEsol+U DFPT permittivity and Born charges with their ground state (40 atoms, 54 k-points, 360-point k-mesh for the field's response in a reduced basis, spin-polarised): 14 min on 32 vCPUs (AMD EPYC).", "Together these used 83 vCPU-hours and 4 s of an H100."]}}